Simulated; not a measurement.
{"formula": "C26H36N2O10Zn", "space_group": "C2", "property": "Bader charges", "method": {"name": "r²SCAN+rVV10, with Bader's analysis of the density", "program": "our DFT code", "known_error": "In our tests on over 100 crystals, our DFT code's and VASP's mean charges of an element differed by 0.01 e in the median, and by about 0.3 e at most, in perchlorates, where our DFT code's match a calculation with all the electrons."}, "notes": ["Sites are numbered by element in the order of the structure's list, and are given only where an element's atoms differ by 0.05 e or more.", "A Bader charge is not an oxidation state: in a salt it's usually smaller, and in an alloy it also counts how the atoms share the space.", "Our own script averages the atoms' charges, and gives any maximum of the density on a bond between two like atoms of a non-metal or metalloid to those atoms.", "The remaining notes are on the crystal's structure and ground state.", "In a crystal of molecules, the gap in r²SCAN+rVV10 was typically 35 to 45% narrower than by G₀W₀ in our tests."], "caution": "The crystal's structure or ground state is in some doubt; see the notes after the results.", "structure": {"cell": {"a": 20.896, "b": 6.318, "c": 10.561, "beta": 104.51}, "sites": [["N", "4c", 0.2046, 0.0249, 0.3275], ["H", "4c", 0.024, 0.4029, 0.1353], ["H", "4c", 0.0388, 0.3409, 0.3788], ["H", "4c", 0.0579, 0.3031, 0.5499], ["H", "4c", 0.0506, 0.9315, 0.3705], ["H", "4c", 0.085, 0.5563, 0.1998], ["H", "4c", 0.068, 0.4715, 0.7921], ["H", "4c", 0.1028, 0.4885, 0.483], ["H", "4c", 0.074, 0.9277, 0.5438], ["H", "4c", 0.1115, 0.1763, 0.2488], ["H", "4c", 0.1253, 0.81, 0.4543], ["H", "4c", 0.1693, 0.1626, 0.5439], ["H", "4c", 0.1677, 0.6466, 0.758], ["H", "4c", 0.1972, 0.8841, 0.3678], ["H", "4c", 0.163, 0.9057, 0.1363], ["H", "4c", 0.1804, 0.91, 0.919], ["H", "4c", 0.2056, 0.1475, 0.1455], ["H", "4c", 0.2185, 0.5889, 0.1098], ["H", "4c", 0.2427, 0.7114, 0.614], ["Zn", "2a", 0, 0.7597, 0], ["C", "4c", 0.0584, 0.0718, 0.884], ["C", "4c", 0.0791, 0.3341, 0.4676], ["C", "4c", 0.0926, 0.9434, 0.4563], ["C", "4c", 0.1144, 0.3858, 0.8113], ["C", "4c", 0.1177, 0.1779, 0.8574], ["C", "4c", 0.1271, 0.1566, 0.4582], ["C", "4c", 0.1536, 0.1815, 0.3349], ["C", "4c", 0.1707, 0.4842, 0.7926], ["C", "4c", 0.189, 0.3937, 0.3401], ["C", "4c", 0.178, 0.0709, 0.883], ["C", "4c", 0.2069, -0.0092, 0.1907], ["C", "4c", 0.2314, 0.3788, 0.8211], ["C", "4c", 0.2344, 0.1709, 0.8663], ["O", "4c", 0.0032, 0.159, 0.8561], ["O", "4c", 0.0446, 0.5426, 0.1288], ["O", "4c", 0.069, 0.8878, 0.9368], ["O", "4c", 0.1618, 0.5649, 0.311], ["O", "4c", 0.2533, 0.3749, 0.3832]], "relaxed_in": "r²SCAN+rVV10", "starting_structure": "a measured one from the Crystallography Open Database"}, "values": {"mean_charges_e": {"N": -1.11, "H": 0.16, "Zn": 1.4, "C": 0.3, "O": -1.26}, "charges_of_unlike_sites_e": {"H1": 0.66, "H2": 0.01, "H3": 0.02, "H4": 0.02, "H5": 0.65, "H6": 0.07, "H7": 0.01, "H8": 0.01, "H9": 0.07, "H10": 0.01, "H11": 0.03, "H12": 0.05, "H13": 0.43, "H14": 0.05, "H15": 0.08, "H16": 0.02, "H17": 0.05, "H18": 0.6, "C1": 1.7, "C2": -0.02, "C3": -0.02, "C4": -0.03, "C5": -0.03, "C6": 0.06, "C7": 0.32, "C8": -0.04, "C9": 1.65, "C10": -0.04, "C11": 0.34, "C12": -0.02, "C13": -0.03, "O1": -1.28, "O2": -1.29, "O3": -1.25, "O4": -1.26, "O5": -1.21}, "mean_basin_volumes_Å3": {"N": 12.0, "H": 5.7, "Zn": 11.5, "C": 9.1, "O": 17.2}}, "ground_state": {"method": "r²SCAN+rVV10", "program": "our DFT code", "energy_above_hull_meV_per_atom": 132, "magnetic_order": "none"}, "notes_on_the_results": {"notes": ["The basins leave out 4% of the cell, where the density is under 0.001 electrons per bohr³.", "The remaining notes are on the crystal's structure and ground state.", "The crystal's relaxation moved far from the starting structure.", "Its cell's b ends 7% longer than in the measured structure from which it began, which is beyond the usual error."]}, "run_times": {"this_property": ["Our DFT code, r²SCAN+rVV10 single point with Bader charges (75 atoms, 72 k-points): 49 s on 16 vCPUs (AMD EPYC)."]}}